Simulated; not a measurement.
{"formula": "La5SbTe4", "space_group": "I4/mmm", "property": "Bader charges", "method": {"name": "r²SCAN+rVV10, with Bader's analysis of the density", "program": "our DFT code", "known_error": "In our tests on over 100 crystals, our DFT code's and VASP's mean charges of an element differed by 0.01 e in the median, and by about 0.3 e at most, in perchlorates, where our DFT code's match a calculation with all the electrons."}, "notes": ["A Bader charge is not an oxidation state: in a salt it's usually smaller, and in an alloy it also counts how the atoms share the space.", "Our own script averages the atoms' charges, and gives any maximum of the density on a bond between two like atoms of a non-metal or metalloid to those atoms.", "Electrons between the atoms, as in an electride, count as an atom's unless the density has a maximum there.", "The values leave out spin–orbit coupling."], "structure": {"cell": {"a": 4.575, "c": 32.423}, "sites": [["La", "2a", 0, 0, 0], ["La", "4e", 0, 0, 0.2011], ["La", "4e", 0, 0, 0.4014], ["Sb", "2b", 0, 0, 0.5], ["Te", "4e", 0, 0, 0.1006], ["Te", "4e", 0, 0, 0.3008]], "relaxed_in": "r²SCAN+rVV10", "starting_structure": "a calculated one from the Alexandria database"}, "values": {"mean_charges_e": {"La": 1.52, "Sb": -1.7, "Te": -1.47}, "mean_basin_volumes_Å3": {"La": 24.7, "Sb": 44.2, "Te": 42.9}}, "ground_state": {"method": "r²SCAN+rVV10", "program": "our DFT code", "energy_above_hull_meV_per_atom": 6, "magnetic_order": "none"}, "run_times": {"this_property": ["Our DFT code, r²SCAN+rVV10 single point with Bader charges (10 atoms, 256 k-points): 43 s on 4 vCPUs (AMD EPYC)."]}}